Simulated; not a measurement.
{"formula": "Cu2P7", "space_group": "C2/m", "property": "infrared spectrum", "method": {"name": "r²SCAN, from the harmonic vibrations at Γ and the Born charges", "program": "dft", "known_error": "In our tests of r²SCAN on 200 measured infrared and Raman lines of 41 crystals, half of the frequencies were within 1.6% and nine in ten within 7%, soft ones worst, but no intensity was compared with a measurement."}, "notes": ["By symmetry, the optical modes are 31Ag + 23Bg, seen in Raman spectra alone; and 22Au + 29Bu, seen in infrared spectra alone.", "Only a few kinds of bond are examined in naming a mode's motion, so it may also stretch others.", "The lines are at their harmonic, transverse frequencies. Stability away from Γ wasn't calculated. Intensities are areas, averaged over directions and for a mole of the formula as it's written. A relative one has the largest as 100, and is null where symmetry forbids the line. Brackets give the direction of the field that is absorbed. Only the main shares of the kinetic energy are given."], "caution": "Some of these results are doubtful; see the notes after them.", "values": {"infrared_active_lines": 51, "strongest_line_cm-1": 288, "its_intensity_km_per_mol": 41.8, "total_intensity_km_per_mol": 266, "highest_polar_longitudinal_frequency_cm-1": 495, "lines": [{"frequency_cm-1": 70, "symmetry": "Au (∥ b)", "relative_intensity": 0, "raman_active": false, "kinetic_energy": "P 57%, Cu 43%"}, {"frequency_cm-1": 72, "symmetry": "Bu (⊥ b)", "relative_intensity": 0, "raman_active": false, "kinetic_energy": "P 51%, Cu 49%"}, {"frequency_cm-1": 74, "symmetry": "Bg", "relative_intensity": null, "raman_active": true, "kinetic_energy": "P 56%, Cu 44%"}, {"frequency_cm-1": 76, "symmetry": "Ag", "relative_intensity": null, "raman_active": true, "kinetic_energy": "Cu 67%, P 33%"}, {"frequency_cm-1": 91, "symmetry": "Bg", "relative_intensity": null, "raman_active": true, "kinetic_energy": "P 89%"}, {"frequency_cm-1": 94, "symmetry": "Bu (⊥ b)", "relative_intensity": 3, "raman_active": false, "kinetic_energy": "Cu 81%, P 19%"}, {"frequency_cm-1": 97, "symmetry": "Ag", "relative_intensity": null, "raman_active": true, "kinetic_energy": "Cu 79%, P 21%"}, {"frequency_cm-1": 103, "symmetry": "Ag", "relative_intensity": null, "raman_active": true, "kinetic_energy": "Cu 78%, P 22%"}, {"frequency_cm-1": 105, "symmetry": "Bg", "relative_intensity": null, "raman_active": true, "kinetic_energy": "P 56%, Cu 44%"}, {"frequency_cm-1": 109, "symmetry": "Bu (⊥ b)", "relative_intensity": 0, "raman_active": false, "kinetic_energy": "Cu 84%, P 16%"}, {"frequency_cm-1": 111, "symmetry": "Au (∥ b)", "relative_intensity": 1, "raman_active": false, "kinetic_energy": "P 54%, Cu 46%"}, {"frequency_cm-1": 114, "symmetry": "Ag", "relative_intensity": null, "raman_active": true, "kinetic_energy": "Cu 81%, P 19%"}, {"frequency_cm-1": 117, "symmetry": "Ag", "relative_intensity": null, "raman_active": true, "kinetic_energy": "Cu 77%, P 23%"}, {"frequency_cm-1": 118, "symmetry": "Bu (⊥ b)", "relative_intensity": 6, "raman_active": false, "kinetic_energy": "Cu 78%, P 22%"}, {"frequency_cm-1": 118, "symmetry": "Bg", "relative_intensity": null, "raman_active": true, "kinetic_energy": "P 69%, Cu 31%"}, {"frequency_cm-1": 119, "symmetry": "Au (∥ b)", "relative_intensity": 0, "raman_active": false, "kinetic_energy": "Cu 66%, P 34%"}, {"frequency_cm-1": 120, "symmetry": "Ag", "relative_intensity": null, "raman_active": true, "kinetic_energy": "Cu 90%"}, {"frequency_cm-1": 122, "symmetry": "Bg", "relative_intensity": null, "raman_active": true, "kinetic_energy": "P 61%, Cu 39%"}, {"frequency_cm-1": 125, "symmetry": "Ag", "relative_intensity": null, "raman_active": true, "kinetic_energy": "Cu 70%, P 30%"}, {"frequency_cm-1": 127, "symmetry": "Bu (⊥ b)", "relative_intensity": 4, "raman_active": false, "kinetic_energy": "Cu 71%, P 29%"}, {"frequency_cm-1": 132, "symmetry": "Bg", "relative_intensity": null, "raman_active": true, "kinetic_energy": "Cu 62%, P 38%"}, {"frequency_cm-1": 132, "symmetry": "Bu (⊥ b)", "relative_intensity": 1, "raman_active": false, "kinetic_energy": "Cu 82%, P 18%"}, {"frequency_cm-1": 134, "symmetry": "Au (∥ b)", "relative_intensity": 0, "raman_active": false, "kinetic_energy": "P 81%, Cu 19%"}, {"frequency_cm-1": 138, "symmetry": "Ag", "relative_intensity": null, "raman_active": true, "kinetic_energy": "Cu 79%, P 21%"}, {"frequency_cm-1": 146, "symmetry": "Bu (⊥ b)", "relative_intensity": 4, "raman_active": false, "kinetic_energy": "Cu 60%, P 40%"}, {"frequency_cm-1": 147, "symmetry": "Bg", "relative_intensity": null, "raman_active": true, "kinetic_energy": "P 95%"}, {"frequency_cm-1": 151, "symmetry": "Au (∥ b)", "relative_intensity": 1, "raman_active": false, "kinetic_energy": "P 92%"}, {"frequency_cm-1": 157, "symmetry": "Bg", "relative_intensity": null, "raman_active": true, "kinetic_energy": "P 70%, Cu 30%"}, {"frequency_cm-1": 161, "symmetry": "Ag", "relative_intensity": null, "raman_active": true, "kinetic_energy": "P 66%, Cu 34%"}, {"frequency_cm-1": 169, "symmetry": "Bu (⊥ b)", "relative_intensity": 0, "raman_active": false, "kinetic_energy": "P 58%, Cu 42%"}, {"frequency_cm-1": 170, "symmetry": "Bg", "relative_intensity": null, "raman_active": true, "kinetic_energy": "P 69%, Cu 31%"}, {"frequency_cm-1": 171, "symmetry": "Au (∥ b)", "relative_intensity": 0, "raman_active": false, "kinetic_energy": "P 73%, Cu 27%"}, {"frequency_cm-1": 186, "symmetry": "Au (∥ b)", "relative_intensity": 0, "raman_active": false, "kinetic_energy": "P 56%, Cu 44%"}, {"frequency_cm-1": 188, "symmetry": "Bu (⊥ b)", "relative_intensity": 0, "raman_active": false, "kinetic_energy": "P 74%, Cu 26%"}, {"frequency_cm-1": 189, "symmetry": "Bg", "relative_intensity": null, "raman_active": true, "kinetic_energy": "P 73%, Cu 27%"}, {"frequency_cm-1": 192, "symmetry": "Bu (⊥ b)", "relative_intensity": 1, "raman_active": false, "kinetic_energy": "P 65%, Cu 35%"}, {"frequency_cm-1": 200, "symmetry": "Ag", "relative_intensity": null, "raman_active": true, "kinetic_energy": "P 88%"}, {"frequency_cm-1": 204, "symmetry": "Ag", "relative_intensity": null, "raman_active": true, "kinetic_energy": "P 81%, Cu 19%"}, {"frequency_cm-1": 205, "symmetry": "Bu (⊥ b)", "relative_intensity": 2, "raman_active": false, "kinetic_energy": "P 64%, Cu 36%"}, {"frequency_cm-1": 206, "symmetry": "Au (∥ b)", "relative_intensity": 22, "raman_active": false, "kinetic_energy": "P 66%, Cu 34%"}, {"frequency_cm-1": 215, "symmetry": "Ag", "relative_intensity": null, "raman_active": true, "kinetic_energy": "P 78%, Cu 22%"}, {"frequency_cm-1": 232, "symmetry": "Bu (⊥ b)", "relative_intensity": 2, "raman_active": false, "kinetic_energy": "P 79%, Cu 21%"}, {"frequency_cm-1": 234, "symmetry": "Bg", "relative_intensity": null, "raman_active": true, "kinetic_energy": "P 90%"}, {"frequency_cm-1": 236, "symmetry": "Au (∥ b)", "relative_intensity": 1, "raman_active": false, "kinetic_energy": "P 74%, Cu 26%"}, {"frequency_cm-1": 251, "symmetry": "Ag", "relative_intensity": null, "raman_active": true, "kinetic_energy": "P 82%, Cu 18%", "motion": "stretches Cu–P"}, {"frequency_cm-1": 266, "symmetry": "Ag", "relative_intensity": null, "raman_active": true, "kinetic_energy": "P 83%, Cu 17%", "motion": "stretches Cu–P"}, {"frequency_cm-1": 272, "symmetry": "Au (∥ b)", "relative_intensity": 34, "raman_active": false, "kinetic_energy": "P 89%"}, {"frequency_cm-1": 277, "symmetry": "Bg", "relative_intensity": null, "raman_active": true, "kinetic_energy": "P 76%, Cu 24%", "motion": "stretches Cu–P"}, {"frequency_cm-1": 281, "symmetry": "Au (∥ b)", "relative_intensity": 47, "raman_active": false, "kinetic_energy": "P 81%, Cu 19%", "motion": "stretches Cu–P"}, {"frequency_cm-1": 281, "symmetry": "Bg", "relative_intensity": null, "raman_active": true, "kinetic_energy": "P 91%"}, {"frequency_cm-1": 286, "symmetry": "Bg", "relative_intensity": null, "raman_active": true, "kinetic_energy": "P 84%, Cu 16%", "motion": "stretches Cu–P"}, {"frequency_cm-1": 288, "symmetry": "Bu (⊥ b)", "relative_intensity": 100, "raman_active": false, "kinetic_energy": "P 88%", "motion": "stretches Cu–P"}, {"frequency_cm-1": 289, "symmetry": "Au (∥ b)", "relative_intensity": 2, "raman_active": false, "kinetic_energy": "P 85%, Cu 15%", "motion": "stretches Cu–P"}, {"frequency_cm-1": 290, "symmetry": "Bg", "relative_intensity": null, "raman_active": true, "kinetic_energy": "P 86%", "motion": "stretches Cu–P"}, {"frequency_cm-1": 290, "symmetry": "Ag", "relative_intensity": null, "raman_active": true, "kinetic_energy": "P 88%", "motion": "stretches Cu–P"}, {"frequency_cm-1": 292, "symmetry": "Ag", "relative_intensity": null, "raman_active": true, "kinetic_energy": "P 82%, Cu 18%", "motion": "stretches Cu–P"}, {"frequency_cm-1": 292, "symmetry": "Bu (⊥ b)", "relative_intensity": 4, "raman_active": false, "kinetic_energy": "P 88%", "motion": "stretches Cu–P"}, {"frequency_cm-1": 294, "symmetry": "Ag", "relative_intensity": null, "raman_active": true, "kinetic_energy": "P 88%", "motion": "stretches Cu–P"}, {"frequency_cm-1": 296, "symmetry": "Bu (⊥ b)", "relative_intensity": 30, "raman_active": false, "kinetic_energy": "P 92%", "motion": "stretches Cu–P"}, {"frequency_cm-1": 299, "symmetry": "Bu (⊥ b)", "relative_intensity": 9, "raman_active": false, "kinetic_energy": "P 85%", "motion": "stretches Cu–P"}, {"frequency_cm-1": 307, "symmetry": "Ag", "relative_intensity": null, "raman_active": true, "kinetic_energy": "P 95%"}, {"frequency_cm-1": 318, "symmetry": "Bu (⊥ b)", "relative_intensity": 11, "raman_active": false, "kinetic_energy": "P 94%", "motion": "stretches Cu–P"}, {"frequency_cm-1": 329, "symmetry": "Ag", "relative_intensity": null, "raman_active": true, "kinetic_energy": "P 96%", "motion": "stretches Cu–P"}, {"frequency_cm-1": 335, "symmetry": "Bu (⊥ b)", "relative_intensity": 25, "raman_active": false, "kinetic_energy": "P 98%", "motion": "stretches Cu–P"}, {"frequency_cm-1": 341, "symmetry": "Bu (⊥ b)", "relative_intensity": 6, "raman_active": false, "kinetic_energy": "P 99%", "motion": "stretches P–P"}, {"frequency_cm-1": 344, "symmetry": "Ag", "relative_intensity": null, "raman_active": true, "kinetic_energy": "P 99%", "motion": "stretches P–P"}, {"frequency_cm-1": 363, "symmetry": "Bu (⊥ b)", "relative_intensity": 56, "raman_active": false, "kinetic_energy": "P 99%"}, {"frequency_cm-1": 378, "symmetry": "Ag", "relative_intensity": null, "raman_active": true, "kinetic_energy": "P 99%"}, {"frequency_cm-1": 381, "symmetry": "Bu (⊥ b)", "relative_intensity": 5, "raman_active": false, "kinetic_energy": "P 99%", "motion": "stretches Cu–P"}, {"frequency_cm-1": 382, "symmetry": "Ag", "relative_intensity": null, "raman_active": true, "kinetic_energy": "P 99%", "motion": "stretches Cu–P"}, {"frequency_cm-1": 397, "symmetry": "Au (∥ b)", "relative_intensity": 15, "raman_active": false, "kinetic_energy": "P 99%", "motion": "stretches P–P"}, {"frequency_cm-1": 408, "symmetry": "Bu (⊥ b)", "relative_intensity": 3, "raman_active": false, "kinetic_energy": "P 100%", "motion": "stretches P–P"}, {"frequency_cm-1": 409, "symmetry": "Bg", "relative_intensity": null, "raman_active": true, "kinetic_energy": "P 98%", "motion": "stretches P–P and Cu–P"}, {"frequency_cm-1": 413, "symmetry": "Ag", "relative_intensity": null, "raman_active": true, "kinetic_energy": "P 99%", "motion": "stretches P–P and Cu–P"}, {"frequency_cm-1": 415, "symmetry": "Au (∥ b)", "relative_intensity": 6, "raman_active": false, "kinetic_energy": "P 99%", "motion": "stretches P–P"}, {"frequency_cm-1": 416, "symmetry": "Bu (⊥ b)", "relative_intensity": 0, "raman_active": false, "kinetic_energy": "P 100%", "motion": "stretches P–P"}, {"frequency_cm-1": 418, "symmetry": "Ag", "relative_intensity": null, "raman_active": true, "kinetic_energy": "P 100%", "motion": "stretches P–P"}, {"frequency_cm-1": 422, "symmetry": "Au (∥ b)", "relative_intensity": 82, "raman_active": false, "kinetic_energy": "P 99%", "motion": "stretches P–P"}, {"frequency_cm-1": 423, "symmetry": "Ag", "relative_intensity": null, "raman_active": true, "kinetic_energy": "P 100%", "motion": "stretches P–P"}, {"frequency_cm-1": 425, "symmetry": "Bu (⊥ b)", "relative_intensity": 19, "raman_active": false, "kinetic_energy": "P 100%", "motion": "stretches P–P"}, {"frequency_cm-1": 428, "symmetry": "Ag", "relative_intensity": null, "raman_active": true, "kinetic_energy": "P 100%", "motion": "stretches P–P"}, {"frequency_cm-1": 429, "symmetry": "Bg", "relative_intensity": null, "raman_active": true, "kinetic_energy": "P 99%", "motion": "stretches P–P"}, {"frequency_cm-1": 432, "symmetry": "Au (∥ b)", "relative_intensity": 0, "raman_active": false, "kinetic_energy": "P 100%", "motion": "stretches P–P"}, {"frequency_cm-1": 435, "symmetry": "Bg", "relative_intensity": null, "raman_active": true, "kinetic_energy": "P 99%", "motion": "stretches P–P"}, {"frequency_cm-1": 436, "symmetry": "Bg", "relative_intensity": null, "raman_active": true, "kinetic_energy": "P 100%", "motion": "stretches P–P"}, {"frequency_cm-1": 437, "symmetry": "Bu (⊥ b)", "relative_intensity": 2, "raman_active": false, "kinetic_energy": "P 100%", "motion": "stretches P–P"}, {"frequency_cm-1": 438, "symmetry": "Au (∥ b)", "relative_intensity": 18, "raman_active": false, "kinetic_energy": "P 100%", "motion": "stretches P–P"}, {"frequency_cm-1": 445, "symmetry": "Ag", "relative_intensity": null, "raman_active": true, "kinetic_energy": "P 100%", "motion": "stretches P–P"}, {"frequency_cm-1": 446, "symmetry": "Bu (⊥ b)", "relative_intensity": 5, "raman_active": false, "kinetic_energy": "P 100%", "motion": "stretches P–P"}, {"frequency_cm-1": 449, "symmetry": "Au (∥ b)", "relative_intensity": 36, "raman_active": false, "kinetic_energy": "P 100%", "motion": "stretches P–P"}, {"frequency_cm-1": 452, "symmetry": "Bg", "relative_intensity": null, "raman_active": true, "kinetic_energy": "P 100%", "motion": "stretches P–P"}, {"frequency_cm-1": 454, "symmetry": "Ag", "relative_intensity": null, "raman_active": true, "kinetic_energy": "P 100%", "motion": "stretches P–P"}, {"frequency_cm-1": 455, "symmetry": "Bu (⊥ b)", "relative_intensity": 11, "raman_active": false, "kinetic_energy": "P 100%", "motion": "stretches P–P"}, {"frequency_cm-1": 457, "symmetry": "Bu (⊥ b)", "relative_intensity": 1, "raman_active": false, "kinetic_energy": "P 100%", "motion": "stretches P–P"}, {"frequency_cm-1": 458, "symmetry": "Au (∥ b)", "relative_intensity": 25, "raman_active": false, "kinetic_energy": "P 100%", "motion": "stretches P–P"}, {"frequency_cm-1": 461, "symmetry": "Bg", "relative_intensity": null, "raman_active": true, "kinetic_energy": "P 100%", "motion": "stretches P–P"}, {"frequency_cm-1": 468, "symmetry": "Bg", "relative_intensity": null, "raman_active": true, "kinetic_energy": "P 100%", "motion": "stretches P–P"}, {"frequency_cm-1": 471, "symmetry": "Au (∥ b)", "relative_intensity": 1, "raman_active": false, "kinetic_energy": "P 100%", "motion": "stretches P–P"}, {"frequency_cm-1": 473, "symmetry": "Bg", "relative_intensity": null, "raman_active": true, "kinetic_energy": "P 100%", "motion": "stretches P–P"}, {"frequency_cm-1": 476, "symmetry": "Ag", "relative_intensity": null, "raman_active": true, "kinetic_energy": "P 100%", "motion": "stretches P–P"}, {"frequency_cm-1": 480, "symmetry": "Bu (⊥ b)", "relative_intensity": 8, "raman_active": false, "kinetic_energy": "P 100%", "motion": "stretches P–P"}, {"frequency_cm-1": 483, "symmetry": "Au (∥ b)", "relative_intensity": 2, "raman_active": false, "kinetic_energy": "P 100%", "motion": "stretches P–P"}, {"frequency_cm-1": 492, "symmetry": "Ag", "relative_intensity": null, "raman_active": true, "kinetic_energy": "P 100%", "motion": "stretches P–P"}, {"frequency_cm-1": 495, "symmetry": "Au (∥ b)", "relative_intensity": 17, "raman_active": false, "kinetic_energy": "P 100%", "motion": "stretches P–P"}, {"frequency_cm-1": 503, "symmetry": "Ag", "relative_intensity": null, "raman_active": true, "kinetic_energy": "P 100%", "motion": "stretches P–P"}]}, "structure": {"cell": {"a": 12.646, "b": 7.243, "c": 14.646, "beta": 107.51}, "sites": [["Cu", "4i", 0.0337, 0, 0.3557], ["Cu", "4i", 0.1562, 0, 0.9669], ["Cu", "4i", 0.2813, 0, 0.5732], ["Cu", "4i", 0.3809, 0, 0.2061], ["P", "4i", 0.1042, 0, 0.796], ["P", "4i", 0.2233, 0, 0.4074], ["P", "4i", 0.3462, 0, 0.0442], ["P", "4i", 0.472, 0, 0.6445], ["P", "8j", 0.0192, 0.2538, 0.5781], ["P", "8j", 0.0924, 0.2646, 0.0181], ["P", "8j", 0.1195, 0.3425, 0.1692], ["P", "8j", 0.2017, 0.2422, 0.6225], ["P", "8j", 0.2053, 0.2346, 0.7758]], "relaxed_in": "r²SCAN", "starting_structure": "a calculated one from the Materials Project"}, "ground_state": {"method": "r²SCAN", "program": "dft", "energy_above_hull_meV_per_atom": 0, "magnetic_order": "none"}, "notes_on_the_results": {"notes": ["The second strongest line, at 422 cm⁻¹, is 82% as strong as the strongest, so a small error could make them change places.", "The Born charges, as means over directions and each element's atoms, are −0.07 for Cu and 0.02 for P. A line's dipole needn't follow from the mean Born charges, since their principal values run from −0.71 to 0.43 for Cu and from −1.44 to 1.00 for P.", "The remaining notes are on the crystal's structure and ground state.", "At its size, the gap in r²SCAN is typically 20 to 40% too narrow, by our tests, and can be under half the real one."]}, "run_times": {"this_property": ["r²SCAN DFPT Γ-point phonons, permittivity and Born charges with their ground state (36 atoms, 64 k-points, further k-points of its own for the field's response): 10 min on 16 vCPUs (Intel Xeon 6975P-C)."]}}